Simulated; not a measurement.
{"formula": "Mn3OF5", "space_group": "Cm", "property": "orbital make-up of the electronic states", "method": {"name": "r²SCAN+U (U = 1.7 eV on Mn), with Löwdin's projections of the states", "program": "our DFT code", "known_error": "In our tests on eleven compounds of Cr to Ni, VASP's U, which acts on other orbitals than our DFT code's, gave the d states 1 to 9 points more of the valence edge, in one made the lowest empty state another band's, and moved the d states' centre up by up to 0.4 eV and the anion's p down by up to 0.6 in the five where those were compared, while another choice of orbitals often changes a share by 10 to 60% of itself."}, "notes": ["Our DFT code projects the states on free atoms' orbitals, made orthogonal by Löwdin's method, and our own script averages over energy, so counts and shares are approximate.", "A shell's centre is the mean energy of the middle 80% of its filled states, over all its element's atoms, and its marks are the means around their 10% and 90% points. Its count includes its share of the bonds, so a formally empty shell has one too.", "What a shell has below the lowest energy that is counted, as in the 2s bands of N, O and F, is left out, so its count can be short.", "Energies are from the valence-band top, and states are counted down to −12 eV. A shell may have gaps between its marks, so its centre is a mean and needn't be a level. Weight in a distant band can pull a mark far out, and the centre too.", "The U lowers the filled states of the shell that it acts on and raises the empty ones, so these figures depend on its size.", "The shares of the highest filled and the lowest empty state are means over any states that are degenerate with them. Those within 0.3 eV can differ, since a flatter band nearby can outweigh that state.", "The rest of the states lies in shells that aren't named, such as most elements' outer s, or in no orbital, as between the atoms. Most metals' empty p shells aren't projected on, so their neighbours' counts and shares take in part of that weight.", "The remaining notes are on the crystal's structure and ground state.", "In our tests on five chlorides and bromides, the gap in r²SCAN with a U was up to 1.5 eV too narrow. We have tested no fluoride, whose gap may be several eV too narrow.", "r²SCAN+U can choose the wrong magnetic order, or give one to a crystal that really has none."], "caution": "The crystal's structure or ground state is in some doubt; see the notes after the results.", "structure": {"cell": {"a": 9.293, "b": 6.934, "c": 7.376, "beta": 109.97}, "sites": [["Mn", "2a", 0, 0, 0], ["Mn", "2a", 0.0032, 0, 0.5181], ["Mn", "2a", 0.3186, 0, 0.8566], ["Mn", "2a", 0.3339, 0, 0.3304], ["Mn", "2a", 0.6484, 0, 0.1849], ["Mn", "2a", 0.6586, 0, 0.6817], ["O", "2a", 0.1131, 0, 0.8098], ["O", "2a", 0.4148, 0, 0.1358], ["F", "2a", 0.2515, 0, 0.5482], ["F", "2a", 0.5391, 0, 0.8742], ["F", "2a", 0.7689, 0, 0.4809], ["F", "2a", 0.8888, 0, 0.209], ["F", "4b", 0.1644, 0.1946, 0.1935], ["F", "4b", 0.3284, 0.304, 0.8388], ["F", "4b", 0.4954, 0.1932, 0.4941]], "relaxed_in": "r²SCAN+U (U = 1.7 eV on Mn)", "starting_structure": "a calculated one from the Materials Project"}, "values": {"filled_shells": {"Mn 3d": {"electrons_per_atom": 5.0, "centre_eV": -3.3, "lower_mark_eV": -6.5, "upper_mark_eV": -1.2}, "O 2p": {"electrons_per_atom": 5.1, "centre_eV": -3.62, "lower_mark_eV": -6.0, "upper_mark_eV": -1.2}, "F 2p": {"electrons_per_atom": 5.7, "centre_eV": -5.63, "lower_mark_eV": -7.1, "upper_mark_eV": -3.7}}, "shares_within_0.3_eV_of_the_valence_band_top_percent": {"Mn 3d": 53, "O 2p": 28, "F 2p": 14, "the rest": 5}, "shares_within_0.3_eV_of_the_conduction_band_bottom_percent": {"Mn 3d": 53, "O 2p": 27, "F 2p": 14, "the rest": 6}, "shares_of_the_highest_filled_state_percent": {"Mn 3d": 52, "O 2p": 29, "F 2p": 16, "the rest": 4}, "shares_of_the_lowest_empty_state_percent": {"Mn 3d": 55, "O 2p": 21, "F 2p": 14, "the rest": 9}, "other_spins_edge_below_the_valence_band_top_eV": 1.08, "other_spins_edge_above_the_conduction_band_bottom_eV": 2.78, "top_and_bottom_have_opposite_spins": false}, "ground_state": {"method": "r²SCAN+U", "program": "our DFT code", "energy_above_hull_meV_per_atom": 45, "magnetic_order": "ferrimagnetic"}, "notes_on_the_results": {"notes": ["The remaining notes are on the crystal's structure and ground state.", "Another structure of this formula, one from the Materials Project in space group C2/m, lies 24 meV per atom below the crystal.", "The electrons with a U may settle in several states, and this is the lowest that a search found in this cell."]}, "run_times": {"this_property": ["Our DFT code, r²SCAN+U single point with density of states (18 atoms, 180 k-points, 800-point k-mesh for the density of states, spin-polarised): 5.2 min on 16 vCPUs (Intel Xeon)."]}}